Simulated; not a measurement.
{"formula": "Ta2Mn3Os", "space_group": "R-3m", "property": "magnetic ground state among collinear orders", "method": {"name": "r²SCAN", "program": "dft", "known_error": "On metals of V to Ni other than oxides and halides in our tests, it told rightly whether a magnet has a net moment or is an antiferromagnet in 82 of 96, made strong magnets' net moments 14% too large on average, and gave moments to 13 of 22 that have no magnetic order. Its competing phases and elements may have used any of our builds. Put on one zero, their energies agreed within 0.13 meV per atom in nine of ten, but about one magnetic run in fifty ended in another state."}, "notes": ["The moments are spins alone, and a site's is that within a sphere whose radius is about 0.4 of its atom's shortest bond.", "The values with spin–orbit coupling rest on a further run, with no atom moved and the spins started along c. All the others leave it out.", "Plain r²SCAN's moments in the antiferromagnetic metals that we tested were about right where the measured ones are large, but 1 to 2 μB too high where those are about 2 μB or less. Plain r²SCAN also gives moments, small or large, to many metals that have no magnetic order."], "caution": "Some of these results are doubtful; see the notes after them.", "values": {"magnetic_order": "antiferromagnetic", "kind_of_order_is_decided_in_this_method": true, "net_moment_μB_per_formula_unit": 0.0, "site_moments_μB": {"Ta": [0.08, -0.08], "Mn": [2.54, -2.54]}, "with_spin_orbit": {"sizes_of_spin_moments_μB": {"Mn": 2.53}}, "without_it_on_the_same_k_points": {"sizes_of_spin_moments_μB": {"Mn": 2.55}}, "list_of_orders": [{"order": "the ground state's order (spins opposed in none of the Mn–Mn pairs at 2.47 Å, none at 4.29 Å and all at 4.33 Å)", "energy_meV_per_magnetic_atom": -62}, {"order": "spins opposed in 1/3 of the Mn–Mn pairs at 2.47 Å, 2/3 at 4.29 Å and 2/3 at 4.33 Å", "energy_meV_per_magnetic_atom": -26}, {"order": "spins opposed in 2/3 of the Mn–Mn pairs at 2.47 Å, 2/3 at 4.29 Å and 2/3 at 4.33 Å", "energy_meV_per_magnetic_atom": -18.7}, {"order": "spins opposed in 2/3 of the Mn–Mn pairs at 2.47 Å, 1/3 at 4.29 Å and 2/3 at 4.33 Å", "energy_meV_per_magnetic_atom": -11.2}, {"order": "parallel spins", "energy_meV_per_magnetic_atom": 0}]}, "structure": {"cell": {"a": 4.977, "c": 12.084}, "sites": [["Ta", "6c", 0, 0, 0.3757], ["Mn", "9d", 0.5, 0, 0.5], ["Os", "3a", 0, 0, 0]], "relaxed_in": "r²SCAN", "starting_structure": "a calculated one from the Alexandria database"}, "ground_state": {"method": "r²SCAN", "program": "dft", "energy_above_hull_meV_per_atom": 29}, "notes_on_the_results": {"notes": ["By their coarse meshes of k-points, the list's energies can be several meV off.", "The crystal's relaxation began in space group C2/m with 6 atoms in the primitive cell, and ended within 0.03 Å of the higher symmetry of space group R-3m.", "The crystal lies 29 meV per atom above another structure of this formula, one built by analogy with a form of Ta₂Mn₃Ru, in space group P6_3/mmc.", "Spins are parallel out to 2.49 Å, and opposed in all of the Mn–Mn pairs at 4.28 Å and in none at 4.31 Å. The spins form alternating (001) layers, 4.0 Å apart.", "This is the lowest state found from 15 collinear starts. The list's distances and energies, per Mn, are from rougher runs with fewer k-points, on the structure relaxed from parallel spins. With the two compared states relaxed and with the full k-points, this state lies 69 meV per Mn below parallel spins. The list leaves out further states, from −7.1 up."]}}